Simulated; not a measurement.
{"formula": "Ga4As3P", "space_group": "P-43m", "property": "pair of antisites", "of": {"defect": "As and Ga on each other's sites", "charge": 0}, "method": {"name": "r²SCAN supercell, relaxed in a fixed cell", "program": "dft", "known_error": "It wasn't checked against measurement; in seven tests a larger cell changed it by up to 0.34 eV, and may change it by more where the two atoms aren't neighbours or leave their sites."}, "notes": ["Two nearby atoms of unlike elements, from among As and Ga, were exchanged in a supercell of 64 atoms that repeats every 11.2 Å, and all atoms were relaxed in the fixed cell.", "Only the neutral defect was calculated, though in a crystal with a gap a charged one may cost less.", "The remaining notes are on the crystal's structure and ground state.", "The gap in r²SCAN is typically 20 to 30% too narrow, by our tests."], "structure": {"cell": {"a": 5.611}, "sites": [["Ga", "4e", 0.2457, 0.2457, 0.2457], ["As", "3c", 0, 0.5, 0.5], ["P", "1a", 0, 0, 0]], "relaxed_in": "r²SCAN", "starting_structure": "an ordered model of a disordered alloy, made by putting other elements into a structure from the Materials Project or the Crystallography Open Database and relaxing it with the learned potential PET-OMat"}, "values": {"energy_to_exchange_two_nearby_atoms_eV": 2.78}, "ground_state": {"method": "r²SCAN", "program": "dft", "energy_above_hull_meV_per_atom": 5, "magnetic_order": "none"}, "notes_on_the_results": {"notes": ["The pair is As–Ga (2.44 Å), whose exchange takes 2.78 eV.", "The mean distance to the atoms that were nearest to each site goes from 2.44 to 2.40 Å with Ga on As's site (1 As and 3 Ga) and from 2.43 to 2.46 Å with As on Ga's site (1 Ga, 2 As and 1 P).", "The crystal's gap in r²SCAN is 1.28 eV, and the swap leaves no level deep in it, and no free electrons or holes. Its filled levels lie up to about 0.1 eV above the valence band.", "A learned potential (PET-OMat) gave DFT its first guess, and found no other low minimum by pushing the atoms around this pair, leaving aside any in which it goes back."]}, "run_times": {"this_property": ["The learned potential PET-OMat, relaxations of a supercell with an antisite pair (64 atoms, 1 defect position): 27 s on 16 vCPUs (AMD EPYC).", "r²SCAN relaxation in a fixed cell, 2 runs (64 atoms, 4 k-points): 15 s (4 steps) and 24 s (5 steps) on 16 vCPUs (AMD EPYC).", "r²SCAN single point, 3 runs (64 atoms): from 29 s (4 k-points, spin-polarised) to 73 s (3×3×3 k-mesh) on 16 vCPUs (AMD EPYC), summing to 2.2 min.", "r²SCAN single point, 2 runs (8 atoms): 6 s (32 k-points) and 7 s (6×6×6 k-mesh) on 4 vCPUs (AMD EPYC).", "Together these used 54 vCPU-minutes.", "Its runs, timed or not, include those on the perfect crystal."]}}